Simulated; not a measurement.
{"formula": "Cs4OBr2", "space_group": "I4/mmm", "property": "refractive index and optical absorption", "method": {"name": "r²SCAN+rVV10 by independent particles, moved to HSE06's gap, without excitons, local fields, phonons or spin–orbit coupling", "program": "dft", "known_error": "In our tests on 54 crystals with direct gaps over 1.2 eV, it missed the refractive index measured below the gap by 3% on average, while Abbe numbers were about a quarter too high, and absorption near the edge was often only half the measured."}, "notes": ["The onsets share the error of HSE06's gap. In our tests on 150 semiconductors to which it gave 1 to 4 eV, HSE06 missed the measured gap by 0.3 eV on average, and was up to about 1 eV too narrow in ionic ones."], "caution": "Some of these results are doubtful; see the notes after them.", "values": {"refractive_index_at_long_wavelengths": 1.67, "electronic_permittivity": 2.78, "refractive_index_at_589_nm": 1.7, "refractive_index_at_589_nm_by_polarisation": {"across c": 1.68, "along c": 1.75}, "birefringence_at_long_wavelengths": 0.053, "birefringence_at_589_nm": 0.076, "abbe_number": null, "onset_of_direct_absorption_at_1_per_μm_eV": 3.56, "onset_above_band_gap_eV": 1.8, "onset_of_direct_absorption_at_10_per_μm_eV": 5.98, "direct_absorption_at_589_nm_per_μm": 0.05, "efficiency_of_an_ideal_solar_cell_0.5_μm_thick_by_direct_absorption_percent": 4.1}, "structure": {"cell": {"a": 5.692, "c": 17.939}, "sites": [["Cs", "4c", 0, 0.5, 0], ["Cs", "4e", 0, 0, 0.1545], ["O", "2a", 0, 0, 0], ["Br", "4e", 0, 0, 0.3612]], "relaxed_in": "r²SCAN+rVV10", "starting_structure": "a calculated one, made by putting other elements into a structure from the Materials Project or the Crystallography Open Database and relaxing it with the learned potential PET-OMat"}, "ground_state": {"method": "r²SCAN+rVV10", "program": "dft", "energy_above_hull_meV_per_atom": 54, "magnetic_order": "none"}, "notes_on_the_results": {"notes": ["Every transition is moved up by 0.88 eV, which makes the least direct gap 1.76 eV, as in HSE06. That is also its band gap.", "The transition across r²SCAN+rVV10's least direct gap, at Γ, is weak: its Kane energy 2|p|²/m is 0.01 eV, as a mean over polarisations (0.02 across c and 0.00 along c). That is summed over the 2 transitions within about 0.03 eV of the lowest. No transition at that point up to 3.0 eV higher has a mean Kane energy of 1 eV.", "Direct absorption that is under 1 per μm, but can still matter in a thick piece, begins at the least direct gap of 1.76 eV.", "Some polarisation reaches 1 per μm at 2.78 eV, and at 3.68 eV all of them do, a spread of 0.90 eV. By axis, it is first reached at 3.68 eV across c and 2.78 eV along c.", "Up to 9 eV, the mean ε₂, smoothed by 0.1 eV, has peaks of 0.51 at 5.2 eV and 4.1 at 8.1 eV.", "Light of 589 nm lies above the direct gap, so the index there is the real part of a complex one, which we haven't tested and which can change fast with the wavelength. The mean index rises by 0.0285 from 656 to 486 nm, for an Abbe number of 24.7, which doesn't count, since the crystal absorbs at or near those wavelengths.", "Sunlight (AM1.5G) offers 20.9 mA/cm² above the band gap of 1.76 eV, of which a film 500 nm thick on a mirror, with no reflection at its front, absorbs 3.1. With only the radiative loss of a perfect absorber with that gap, a film's efficiency would be 4.1%.", "The remaining notes are on the crystal's structure and ground state.", "At its size, the gap in r²SCAN+rVV10 is typically 20 to 40% too narrow, by our tests, and can be under half the real one."]}, "run_times": {"this_property": ["HSE06 single point with band energies (7 atoms, 75 k-points, bands at 2 k-points): 18 s on 16 vCPUs (Intel Xeon).", "r²SCAN+rVV10 single point with independent-particle optics (7 atoms, 147 k-points, 77 bands, k·p interpolation between the k-points): 35 s on 4 vCPUs (Intel Xeon).", "r²SCAN+rVV10 single point with independent-particle optics (7 atoms, 147 k-points, 1 k-point for the optics, 14 empty bands): 29 s on 4 vCPUs (Intel Xeon).", "Together these used 9.1 vCPU-minutes."]}}